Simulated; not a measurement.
{"formula": "AgTeS2O8", "space_group": "C2/m", "property": "electric field gradients and quadrupole couplings", "method": {"name": "r²SCAN+rVV10", "program": "dft", "known_error": "In our tests on 74 crystals, none a known magnet or with a U, 83 quadrupole couplings lay typically 10% from the measured ones, but small ones can be far off, and in four salts with nearly degenerate d orbitals Fe's Mössbauer splittings were mostly 1.6 to 3 times too large."}, "notes": ["The gradients are for atoms at rest. Vzz is the tensor's principal value of largest size. A coupling is the size of eQVzz/h, for the isotope's tabulated quadrupole moment Q (Stone, IAEA, INDC(NDS)-0833, 2021). A site's number counts its element's sites in the structure's order.", "Spin–orbit coupling is left out, which can move the gradients at and beside Te. In our tests it moved some heavy elements' by next to nothing, and Bi's in Bi₂Se₃ by over half.", "The gradients are those of the magnetic state, whose order, uneven filling of the orbitals or slight distortion can give a site a gradient or an asymmetry that the structure's symmetry forbids. Where it makes a site's atoms differ, the largest is given. An NQR line leaves out the hyperfine field of that order, which would split it.", "The remaining notes are on the crystal's structure and ground state.", "With spin–orbit coupling a gap in r²SCAN+rVV10 is usually too narrow, so it needn't be nearer the real one than the gap without.", "r²SCAN+rVV10 can choose the wrong magnetic order, or give one to a crystal that really has none."], "caution": "The crystal's structure or ground state is in some doubt; see the notes after the results.", "values": {"sites": {"Ag": {"Vzz_1e21_V_per_m2": 4.16, "asymmetry": 0.24}, "Te": {"Vzz_1e21_V_per_m2": -89.7, "asymmetry": 0.08}, "S": {"Vzz_1e21_V_per_m2": -4.56, "asymmetry": 0.49, "isotope": "33S", "quadrupole_coupling_size_MHz": 7.66, "highest_NQR_line_MHz": 3.98}, "O1": {"Vzz_1e21_V_per_m2": 12.5, "asymmetry": 0.21, "Vzz_axis": "towards a neighbouring S", "isotope": "17O", "quadrupole_coupling_size_MHz": 7.73, "highest_NQR_line_MHz": 2.3}, "O2": {"Vzz_1e21_V_per_m2": 13.0, "asymmetry": 0.0, "Vzz_axis": "towards a neighbouring S", "isotope": "17O", "quadrupole_coupling_size_MHz": 8.03, "highest_NQR_line_MHz": 2.41}, "O3": {"Vzz_1e21_V_per_m2": 13.5, "asymmetry": 0.55, "Vzz_axis": "at 13° to its shortest bond (to S)", "isotope": "17O", "quadrupole_coupling_size_MHz": 8.35, "highest_NQR_line_MHz": 2.38}}}, "structure": {"cell": {"a": 8.464, "b": 5.215, "c": 7.632, "beta": 100.72}, "sites": [["Ag", "2a", 0, 0, 0], ["Te", "2c", 0, 0, 0.5], ["S", "4i", 0.3903, 0, 0.2511], ["O", "4i", 0.2988, 0, 0.0719], ["O", "4i", 0.3021, 0, 0.3973], ["O", "8j", -0.0022, 0.2659, 0.7261]], "relaxed_in": "r²SCAN+rVV10", "starting_structure": "a calculated one from the Alexandria database"}, "ground_state": {"method": "r²SCAN+rVV10", "program": "dft", "energy_above_hull_meV_per_atom": 104, "magnetic_order": "antiferromagnetic"}, "notes_on_the_results": {"notes": ["By Löwdin's projections, O1's p orbital along the axis of Vzz holds 1.46 electrons, and the two across it 1.75 each on average; O2's p orbital along the axis of Vzz holds 1.46 electrons, and the two across it 1.77 each on average; O3's p orbital along the axis of Vzz holds 1.43 electrons, and the two across it 1.77 each on average. These counts move charge from anions to cations, so they compare only between sites with like neighbours, and to about 0.03 electron. In our tests such counts followed large changes of a gradient, but not always those of about 10%.", "The remaining notes are on the crystal's structure and ground state.", "The crystal's relaxation moved far from the starting structure.", "The crystal's strongest bonds, judged by their lengths, formed layers before its relaxation, and now form a three-dimensional network.", "Where a spin is spread over several atoms, as here, the gap in r²SCAN+rVV10 was typically about half of HSE06's in our tests."]}, "run_times": {"this_property": ["r²SCAN+rVV10 single point with electric field gradients (24 atoms, 120 k-points, spin-polarised): 55 s on 16 vCPUs (AMD EPYC).", "r²SCAN+rVV10 single point (24 atoms, 120 k-points, spin-polarised): 65 s on 16 vCPUs (AMD EPYC).", "Together these used 32 vCPU-minutes."]}}